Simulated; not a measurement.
{"material": "amorphous Al₆₁Zr₂₅Ti₁₄ oxide", "nominal_atomic_percent": {"Al": 22.63, "O": 62.89, "Ti": 5.19, "Zr": 9.28}, "how_its_cells_were_made": "The learned potential PET-MAD-S 1.6 cooled 6 melts of about 97 atoms (starting temperature 3500 to 3800 K) at 76 to 84 K/ps, with its pressure corrected to DFT's, to 45% of their starting temperature, and then to 300 K in a few ps. VASP, in r²SCAN+rVV10 without spin, then relaxed each glass's atoms and volume at 0 K. Springs kept the hot anions from pairing. So fast a quench leaves more disorder than a real glass has, and the composition may really crystallise or unmix.", "cell": "Number 1 of 6. One cell's values scatter about the glass's.", "atoms_in_the_cell": {"Al": 22, "O": 61, "Ti": 5, "Zr": 9}, "structure": {"method": "A learned potential's quench, last relaxed in r²SCAN+rVV10 by our DFT code.", "cubic_cell_side_angstrom": 10.406, "positions_angstrom": {"Al": [[2.77, 0.46, 5.55], [1.05, 1.63, 9.73], [6.9, 9.2, 7.29], [5.33, 6.17, 3.3], [4.51, 0.51, 7.69], [5.68, 9.22, 2.37], [8.36, 0.1, 1.19], [10.2, 4.13, 4.98], [4.52, 2.63, 5.55], [1.01, 2.65, 2.53], [4.49, 2.42, 10.17], [7.62, 3.03, 0.58], [3.37, 0.76, 2.85], [2.71, 4.89, 4.43], [5.58, 6.92, 7.63], [9.64, 3.08, 7.58], [0.93, 6.62, 1.39], [9.02, 1.31, 3.61], [7.31, 1.55, 6.2], [8.69, 0.78, 8.87], [3.44, 4.1, 1.79], [0.32, 9.13, 9.82]], "O": [[2.95, 8.19, 9.39], [10.16, 4.15, 8.91], [8.02, 2.21, 7.69], [0.71, 6.43, 9.59], [0.54, 8.67, 8.11], [10.05, 5.38, 1.35], [2.36, 5.59, 1.17], [3.65, 1.62, 4.44], [1.17, 7.25, 3.07], [5.28, 3.07, 8.62], [7.59, 1.36, 2.57], [4.84, 4.35, 2.89], [0.93, 2.75, 0.74], [2.17, 3.87, 3.09], [1.74, 7.71, 5.9], [10.23, 1.53, 8.5], [2.79, 9.62, 4.2], [6.2, 2.47, 5.11], [6.18, 6.41, 1.73], [10.36, 9.0, 4.38], [0.61, 8.34, 0.96], [3.52, 4.04, 5.75], [7.24, 9.17, 1.54], [5.97, 2.53, 0.72], [5.25, 8.09, 3.65], [2.17, 2.66, 8.84], [9.39, 5.69, 4.12], [3.6, 3.92, 0.04], [8.46, 9.91, 7.56], [4.26, 0.68, 9.46], [6.06, 8.48, 8.64], [3.63, 1.83, 6.89], [6.57, 7.78, 6.31], [1.56, 0.02, 10.01], [5.61, 6.04, 9.24], [3.72, 6.27, 4.16], [6.23, 5.28, 6.91], [4.92, 8.74, 0.8], [3.76, 9.75, 6.59], [2.29, 5.1, 8.02], [8.38, 6.29, 8.12], [8.93, 4.21, 6.23], [8.32, 6.85, 0.42], [6.9, 5.9, 4.11], [5.17, 0.39, 2.85], [10.03, 2.84, 3.68], [3.8, 2.18, 1.74], [1.17, 5.28, 5.14], [0.72, 3.13, 6.42], [1.59, 1.08, 2.97], [7.75, 4.31, 9.82], [8.25, 1.52, 0.03], [6.13, 0.39, 6.98], [9.13, 9.8, 10.05], [1.15, 0.43, 6.14], [3.95, 7.1, 7.01], [2.9, 9.78, 1.72], [9.72, 0.21, 2.35], [8.62, 0.83, 5.24], [9.41, 7.47, 6.0], [7.66, 3.86, 2.14]], "Ti": [[2.33, 3.44, 7.18], [0.36, 7.06, 4.71], [3.42, 9.58, 10.4], [9.24, 5.74, 9.52], [6.36, 4.47, 8.57]], "Zr": [[5.81, 2.37, 2.76], [1.02, 9.47, 2.71], [3.8, 8.11, 5.17], [8.18, 5.71, 2.31], [10.15, 9.56, 6.35], [6.47, 7.58, 0.09], [7.94, 6.06, 5.87], [1.64, 4.5, 9.96], [2.04, 7.2, 7.92]]}}, "density": {"method": "The volume that VASP's r²SCAN+rVV10 gave after the learned potential's quench.", "known_error": "It was 4% from the measured density (root mean square) in 45 oxide glasses and dense films.", "g_per_cm3": 3.88}, "thermal_conductivity": {"method": "Calculated by the harmonic theory of Allen and Feldman, in r²SCAN+rVV10 without spin, by our plane-wave PAW DFT code. That relaxed the cell's atoms again at its volume, to 0.003 eV/Å, and found its force constants by perturbation theory, at 500 eV and Γ. They were interpolated to 4×4×4 wavevectors, with the long-ranged forces of the Born charges. A mode's diffusivity sums its couplings to the others by the heat flux, and we gave that sum's delta function a Gaussian's standard deviation of 1.4 meV, which is four spacings of the lower half of the modes. The modes have Bose–Einstein statistics, and the structure is frozen at every temperature. Anharmonicity, the long free paths of sound waves, any electrons' heat and a film's interfaces are left out.", "known_error": "It usually reads low, and it failed its check on films. For about 55 bulk oxide glasses at room temperature, it gave a median 0.8 of the measured value, and 0.65 to 1.1 for eight in ten. About a quarter of those were measured as diffusivities, which we multiplied by our own heat capacities. For 19 oxide and nitride films the median was 0.8 too, but that range was 0.5 to 1.6, and it predicted the changes between one laboratory's films no better than assuming none. In–Zn and In–Ga–Zn oxides read 0.45 to 0.75, and no oxide of Hf or Zr could be checked. Other temperatures are nearly unchecked, and the cold values can be much lower still, as Si₃N₄'s was at 100 K.", "at_300_k_w_per_m_k": 1.14, "along_x_y_and_z_at_300_k_w_per_m_k": [1.07, 1.1, 1.25], "by_temperature_w_per_m_k": {"100 K": 0.473, "150 K": 0.717, "200 K": 0.904, "250 K": 1.04, "300 K": 1.14, "400 K": 1.27, "500 K": 1.35, "600 K": 1.39}}, "dielectric_response": {"method": "Perturbation theory in r²SCAN+rVV10 by our DFT code, on a shifted 2×2×2 mesh, with the ions' part from the harmonic modes at Γ. One soft mode can dominate that part in a cell.", "known_error": "These weren't themselves checked against measurements. In 356 oxide cells both constants were a median 2% above those of a method in VASP, whose static constant erred by about 25% against measured oxides. That one was 1.6 to 1.8 times too high for five of nine films with much La or Zr, and only 0.4 to 0.6 of the four highest measured constants, those of Nb₂O₅, SrTa₂O₆, LaLuO₃ and a bismuth borate.", "electronic_dielectric_constant": 3.61, "static_dielectric_constant": 12.3, "mean_born_charges_e": {"Al": 2.92, "O": -2.12, "Ti": 4.33, "Zr": 4.84}}, "run_times": ["r²SCAN+rVV10 relaxation, perturbation theory with a field and Allen–Feldman sums in our DFT code (97 atoms): 378 s on 16 vCPUs (AMD EPYC)."]}